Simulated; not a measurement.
{"formula": "Zr3Cu2Zn", "space_group": "Fd-3m", "property": "phonon-limited electrical resistivity", "method": {"name": "Harmonic phonons and their coupling to the electrons by linear response in r²SCAN, without spin–orbit coupling, and then the Boltzmann equation, whose result our own script scales to the converged plasma energy", "program": "dft", "known_error": "In our tests it gave 0.35 to 1.6 times the measured resistivities of 37 compounds, and typically 0.85 times."}, "notes": ["The mesh of phonons stands for a supercell 12 Å wide. The electrons' smearing of 0.4 eV, with which the phonons were calculated, can hide a weak charge-density wave. For the sums over the Fermi surface, the phonons and their coupling were interpolated onto a much denser mesh.", "Spin fluctuations are left out, and if they are strong here they would add to the resistivity.", "In our tests on 20 superconductors, λ in r²SCAN was typically 1.5 times the value inferred from experiment."], "caution": "Some of these results are doubtful; see the notes after them.", "structure": {"origin_choice": 2, "cell": {"a": 11.858}, "sites": [["Zr", "48f", 0.4272, 0.125, 0.125], ["Cu", "32e", 0.205, 0.205, 0.205], ["Zn", "16c", 0, 0, 0]], "relaxed_in": "r²SCAN", "starting_structure": "a calculated one from the Materials Project"}, "values": {"resistivity_300K_microohm_cm": 240, "resistivity_rise_300K_percent_per_K": 0.35, "resistivity_77K_microohm_cm": 49, "resistivity_of_8nm_wire_along_best_of_three_axes_300K_microohm_cm": 260, "current_weighted_mean_free_path_300K_nm": 0.88, "drude_lifetime_300K_fs": 3.6, "electronic_thermal_conductivity_by_wiedemann_franz_300K_W_per_m_K": 3.0, "plasma_energy_eV": 2.4, "root_mean_square_fermi_speed_1e6_m_per_s": 0.21, "states_of_both_spins_at_fermi_level_per_eV_per_atom": 0.87, "electron_phonon_coupling_lambda": 1.03, "transport_electron_phonon_coupling": 1.0, "phonon_energy_below_which_half_of_the_transport_coupling_lies_meV": 11, "phonon_energy_below_which_half_of_the_resistivity_at_77K_lies_meV": 9.9}, "ground_state": {"method": "r²SCAN", "program": "dft", "energy_above_hull_meV_per_atom": 57, "magnetic_order": "none"}, "notes_on_the_results": {"notes": ["The density of states is averaged over much less than 0.1 eV, and a mean over that range differs from it.", "In μΩ cm, the resistivity is 1207 times the transport coupling, λ_tr, over the square of the plasma energy in eV, times 0.98 for how fully 300 K excites the phonons, and times 1.16 for the rest: the current favours the states that scatter least, and the bands change within kT of the Fermi level. The rise with temperature and the value at 77 K are by Ziman's formula, which at 77 K lay 10 to 80% above the full Boltzmann equation in our tests.", "The mean free path is so short that a real crystal's resistivity would begin to saturate, below the value given. The wire is a square one along an edge of the cubic cell, whose walls scatter every electron diffusely. Wires in other directions may differ: in our two tests on cubic metals, they gave up to 7% more in NiAl, and about twice as much in ReO₃.", "The mean free path isn't scaled to the converged plasma energy, and its convergence with the mesh for the Fermi surface wasn't checked. With an eighth of the points on the mesh for the Fermi surface, the resistivity comes out 1% lower, and the wire's differs by 1%. The density of states on the mesh for the Fermi surface is 4% below the converged one, so λ is probably about as much too low. The figure that is given for the states at the Fermi level is the converged one, and not the mesh's. The phonons' own mesh wasn't refined. At q = (0.5, 0.5, 0.5) in the reciprocal axes of the cell that is given, where a distortion would double the primitive cell, the phonons are merely interpolated, so an instability there could be missed."]}, "run_times": {"this_property": ["r²SCAN single point, 2 runs (24 atoms): 9 s (3×3×3 k-mesh) and 29 s (6×6×6 k-mesh) on 4 vCPUs (AMD EPYC).", "r²SCAN relaxation (24 atoms, 5×5×5 k-mesh, 2 steps): 10 s on 16 vCPUs (AMD EPYC).", "r²SCAN DFPT electron–phonon coupling with its ground state, Boltzmann resistivity and Eliashberg equations (24 atoms, 108 k-points, 4-point q-mesh, 2,048-point fine k- and q-mesh): 1.8 h on 60 vCPUs (Intel Xeon).", "Together these used 111 vCPU-hours."]}}